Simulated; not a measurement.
{"formula": "BaPbI4", "space_group": "C2/m", "property": "Bader charges", "method": {"name": "r²SCAN+rVV10, with Bader's analysis of the density", "program": "our DFT code", "known_error": "In our tests on over 100 crystals, our DFT code's and VASP's mean charges of an element differed by 0.01 e in the median, and by about 0.3 e at most, in perchlorates, where our DFT code's match a calculation with all the electrons."}, "notes": ["Sites are numbered by element in the order of the structure's list, and are given only where an element's atoms differ by 0.05 e or more.", "A Bader charge is not an oxidation state: in a salt it's usually smaller, and in an alloy it also counts how the atoms share the space.", "Our own script averages the atoms' charges, and gives any maximum of the density on a bond between two like atoms of a non-metal or metalloid to those atoms.", "The values leave out spin–orbit coupling.", "The remaining notes are on the crystal's structure and ground state.", "Without spin–orbit coupling, the gap in r²SCAN+rVV10 of a halide of Tl or Pb is typically about 10% too narrow.", "With spin–orbit coupling a gap in r²SCAN+rVV10 is usually too narrow, so it needn't be nearer the real one than the gap without."], "values": {"mean_charges_e": {"Ba": 1.49, "Pb": 1.02, "I": -0.63}, "charges_of_unlike_sites_e": {"I1": -0.6, "I2": -0.66}, "mean_basin_volumes_Å3": {"Ba": 29.4, "Pb": 27.4, "I": 54.8}}, "structure": {"cell": {"a": 16.173, "b": 4.813, "c": 8.417, "beta": 121}, "sites": [["Ba", "2a", 0, 0, 0], ["Pb", "2d", 0, 0.5, 0.5], ["I", "4i", 0.1312, 0, 0.781], ["I", "4i", 0.367, 0, 0.6825]], "relaxed_in": "r²SCAN+rVV10", "starting_structure": "a calculated one, made by putting other elements into a structure from the Materials Project or the Crystallography Open Database and relaxing it with the learned potential PET-OMat"}, "ground_state": {"method": "r²SCAN+rVV10", "program": "our DFT code", "energy_above_hull_meV_per_atom": 61, "magnetic_order": "none"}, "run_times": {"this_property": ["Our DFT code, r²SCAN+rVV10 single point with Bader charges (6 atoms, 135 k-points): 26 s on 4 vCPUs (AMD EPYC)."]}}